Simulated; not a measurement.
{"formula": "BaScSb", "space_group": "I4/mmm", "property": "Bader charges", "method": {"name": "r²SCAN+rVV10, with Bader's analysis of the density", "program": "our DFT code", "known_error": "In our tests on over 100 crystals, our DFT code's and VASP's mean charges of an element differed by 0.01 e in the median, and by about 0.3 e at most, in perchlorates, where our DFT code's match a calculation with all the electrons."}, "notes": ["A Bader charge is not an oxidation state: in a salt it's usually smaller, and in an alloy it also counts how the atoms share the space.", "Our own script averages the atoms' charges, and gives any maximum of the density on a bond between two like atoms of a non-metal or metalloid to those atoms.", "Electrons between the atoms, as in an electride, count as an atom's unless the density has a maximum there.", "The values leave out spin–orbit coupling.", "The remaining notes are on the crystal's structure and ground state.", "r²SCAN+rVV10 can give a metal moments that are too large, or that the real one lacks, and can choose the wrong order."], "values": {"mean_charges_e": {"Ba": 1.1, "Sc": 0.92, "Sb": -2.01}, "mean_basin_volumes_Å3": {"Ba": 31.7, "Sc": 19.4, "Sb": 46.8}}, "structure": {"cell": {"a": 4.721, "c": 17.571}, "sites": [["Ba", "4e", 0, 0, 0.1748], ["Sc", "4c", 0, 0.5, 0], ["Sb", "4e", 0, 0, 0.387]], "relaxed_in": "r²SCAN+rVV10", "starting_structure": "a calculated one from the Alexandria database"}, "ground_state": {"method": "r²SCAN+rVV10", "program": "our DFT code", "energy_above_hull_meV_per_atom": 52, "magnetic_order": "ferromagnetic"}, "run_times": {"this_property": ["Our DFT code, r²SCAN+rVV10 single point with Bader charges (6 atoms, 512 k-points, spin-polarised): 24 s on 16 vCPUs (Intel Xeon)."]}}